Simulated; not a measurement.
{"material": "amorphous SiO₂/largely crystalline HfO₂ with an oxide layer of 75% La and 25% Lu", "family": "dipole layers between amorphous silica and largely crystalline hafnia", "design": {"dopant": "Lu", "codopant": "La", "share": 75}, "added_cations_1e14_per_cm2": {"La": 5.44, "Lu": 1.81}, "method": "Learned potentials made this structure. NEP89 quenched the two films, and PET-MAD relaxed them, and then, with every mass set to 25 u, melted the middle of the stack at 5000 K, held it at 3200 K for 4.5 ps, cooled it to 1400 K in 9 ps and then to 100 K, and relaxed it. r²SCAN at 500 eV (PAW, Γ point, dipole correction) then relaxed it for up to 12 steps, towards 0.12 eV/Å. Atoms tagged 0 stayed where the potentials put them, and those tagged 2 moved as one body. The undoped stacks' and crystalline oxides' values were calculated beforehand in the DFT code, with the same PAW files. A threshold shift is the vacuum step of a blank, which is the same stack with a layer of HfO₂, less this stack's.", "check_against_measurements": "This method missed its check: for six elements, differences between mean shifts were 0.32 V off, where 0.25 was allowed and predicting no change gives 0.44. That supports a large change's direction, and not its size. The other quantities are unchecked. No measured shift was compared for Lu.", "limits": "There is no silicon channel, gate metal or fixed charge, and the layer was put at the interface by hand. The potentials have no explicit long-range electrostatics. PET-MAD's energies favour large dipoles more than r²SCAN's do, so it probably exaggerates differences between layers. The slab's free faces can set its gap. The melt's height is fixed by an assumed volume for each oxide, which the added thickness mostly repeats.", "note": "This is one small glass. Its step scatters from glass to glass by 0.6 to 1.2 V, depending on the layer, so only the mean of many is a prediction. A state's shares are as the DFT code divides it among the atoms, and another division would give other shares.", "zero_of_the_shifts": "The blank only adds HfO₂ to HfO₂, which should shift nothing, yet its vacuum step lies 0.26 ± 0.05 V from that of the stack with no layer, for an unknown cause. So the zero of these shifts is unsure by about that much, and those from the blank were mostly more negative than the measured ones.", "threshold_shift_of_all_cells_V": {"mean": -0.518, "standard_error": 0.065, "cells": 128, "mean_from_the_stack_with_no_layer": -0.254}, "r2SCAN": {"vacuum_step_hafnia_less_silica_eV": -1.6, "slab_gap_eV": 3.833, "highest_filled_state_shares": {"O": 0.94, "Si": 0.04, "Hf": 0.0, "La": 0.02, "Lu": 0.0}, "lowest_empty_state_shares": {"O": 0.39, "Si": 0.0, "Hf": 0.61, "La": 0.0, "Lu": 0.0}, "threshold_shift_V": 0.211, "largest_force_left_eV_per_angstrom": 0.102, "dopants": {"La": {"effective_coordination_number": 5.85, "oxygen_bond_angstrom": 2.468, "share_of_its_oxygens_on_Si": 0.52, "share_of_its_oxygens_on_Hf": 0.48}, "Lu": {"effective_coordination_number": 4.63, "oxygen_bond_angstrom": 2.176, "share_of_its_oxygens_on_Si": 0.67, "share_of_its_oxygens_on_Hf": 0.44}}, "Si_O_Si_bridges": 38, "oxygens_on_one_Si": 20, "O_O_bonds": 0}, "structure_from_the_learned_potentials": {"cell_angstrom": [10.5, 10.5, 29.0], "elements": "O O O Si O O Si Si O O O O O O Si O O Si Si O O O Si O O Si Si Si Si O O O Si Si O O O O O O O O O Si O Si O O O O O O Si Si Si O Si O Si O Si O O Si O Si Si O O O O O O O Hf O O O Hf O O O Hf O O O O Hf Hf Hf O Hf Hf Hf O Hf Hf O Hf O Hf Hf O O O Hf Hf O O O O O Hf O O O Hf O O O Hf Hf O Hf O Hf Hf O O O O O O O O O Hf O O O O O O O O La La O Lu O O O O La O Lu La La O O O O La O", "tags": "00101011101100111000011000001111010101111000110011001100011111110000110021212221121112122211212111211121221221111212221222212111111222112222121211111111111111111111", "positions_angstrom": [[1.993, 1.491, 8.628], [4.124, 2.274, 7.231], [4.33, 9.302, 10.389], [9.264, 4.665, 5.707], [1.133, 8.474, 9.563], [5.684, 2.677, 5.2], [5.209, 8.995, 8.968], [3.626, 5.098, 11.846], [8.171, 1.066, 10.169], [8.797, 4.752, 7.261], [3.649, 7.772, 15.131], [0.624, 5.903, 9.592], [2.145, 7.383, 7.691], [10.11, 0.345, 8.383], [8.334, 4.744, 11.027], [6.515, 9.648, 9.711], [3.445, 3.206, 9.615], [0.971, 0.713, 7.62], [4.201, 2.12, 5.625], [4.209, 0.537, 5.263], [8.827, 8.846, 5.716], [10.11, 2.103, 12.563], [8.614, 10.454, 9.102], [0.707, 1.694, 6.338], [6.186, 9.282, 5.696], [2.077, 8.446, 6.458], [9.853, 7.606, 6.026], [4.667, 9.713, 6.084], [6.922, 2.892, 15.443], [0.755, 10.393, 11.247], [7.315, 5.983, 10.646], [6.467, 4.769, 8.592], [0.854, 7.152, 8.656], [0.604, 6.153, 11.207], [7.365, 2.613, 7.33], [8.662, 6.609, 14.268], [4.688, 10.034, 7.672], [5.524, 7.356, 8.898], [5.347, 0.841, 11.656], [1.683, 6.059, 14.583], [8.409, 2.517, 14.877], [10.065, 7.369, 7.652], [2.804, 2.816, 5.052], [7.881, 3.848, 8.248], [6.986, 4.457, 16.021], [0.403, 0.692, 12.706], [1.689, 9.894, 7.063], [1.978, 3.761, 7.329], [4.057, 5.975, 13.172], [7.861, 3.86, 12.268], [3.549, 8.567, 5.783], [7.71, 10.076, 7.72], [5.955, 5.909, 9.669], [3.308, 6.299, 14.569], [2.926, 2.761, 8.198], [8.186, 3.61, 5.033], [1.425, 3.113, 5.944], [7.429, 9.66, 15.106], [0.115, 9.005, 10.682], [0.128, 7.67, 11.695], [7.532, 9.055, 16.567], [9.826, 5.234, 11.646], [9.138, 9.165, 10.056], [5.78, 9.851, 11.183], [9.304, 6.249, 5.29], [7.235, 2.443, 5.708], [7.643, 9.903, 6.109], [7.726, 0.898, 5.417], [8.608, 3.821, 9.692], [4.676, 5.527, 10.643], [0.268, 4.088, 5.373], [0.856, 7.983, 5.475], [8.316, 4.806, 23.914], [7.05, 9.903, 17.916], [1.772, 3.053, 23.538], [1.458, 4.826, 20.134], [8.314, 1.307, 23.91], [0.301, 10.054, 22.153], [9.687, 8.303, 22.439], [10.12, 4.973, 16.394], [3.261, 0.486, 15.674], [0.299, 3.055, 22.151], [5.598, 8.17, 18.685], [6.518, 6.273, 18.942], [9.508, 3.018, 18.362], [3.024, 10.061, 21.955], [1.823, 1.163, 19.272], [1.773, 10.054, 23.54], [1.773, 6.553, 23.534], [7.024, 6.554, 23.542], [1.955, 1.067, 13.091], [0.007, 4.785, 18.711], [4.439, 8.306, 22.436], [2.955, 10.089, 19.859], [3.067, 8.306, 23.906], [8.356, 10.1, 19.787], [8.122, 6.724, 19.954], [1.417, 9.267, 16.985], [7.02, 3.053, 23.539], [6.499, 7.754, 16.77], [8.2, 2.833, 19.878], [1.626, 4.862, 16.238], [0.624, 1.305, 23.966], [4.016, 6.944, 18.153], [3.067, 4.803, 23.904], [9.687, 1.304, 22.439], [2.808, 3.104, 19.71], [5.876, 8.308, 23.967], [5.549, 3.053, 22.148], [4.211, 1.293, 20.268], [9.446, 1.274, 20.407], [1.374, 3.171, 15.246], [5.606, 1.518, 18.454], [3.025, 6.556, 21.95], [4.217, 8.302, 20.324], [5.551, 6.556, 22.152], [4.434, 1.303, 22.439], [0.626, 4.807, 23.964], [5.897, 2.626, 14.212], [8.275, 10.054, 21.955], [7.022, 10.054, 23.538], [9.685, 4.804, 22.439], [8.317, 8.304, 23.912], [2.754, 6.55, 19.72], [0.626, 8.301, 23.965], [3.26, 9.252, 16.406], [0.107, 8.282, 18.218], [6.99, 1.09, 19.872], [9.346, 6.491, 18.371], [4.044, 2.793, 18.137], [7.015, 8.475, 20.087], [8.273, 6.554, 21.956], [0.301, 6.554, 22.145], [5.875, 4.804, 23.963], [9.086, 4.79, 20.291], [6.751, 9.222, 12.288], [4.438, 4.804, 22.434], [5.873, 1.304, 23.965], [3.02, 3.05, 21.951], [3.066, 1.306, 23.914], [4.009, 4.824, 20.092], [8.271, 3.058, 21.954], [1.716, 8.446, 19.602], [5.553, 10.055, 22.146], [3.685, 5.07, 15.68], [3.132, 1.431, 11.001], [7.67, 1.558, 12.454], [4.271, 9.876, 18.172], [8.376, 8.589, 13.555], [6.505, 3.324, 18.972], [9.831, 10.155, 18.39], [3.539, 3.532, 12.264], [1.393, 6.326, 18.002], [5.214, 4.837, 17.662], [9.013, 8.341, 16.72], [8.316, 6.207, 16.237], [3.551, 2.406, 14.45], [0.544, 1.418, 17.342], [2.051, 5.641, 11.658], [9.538, 8.284, 20.216], [9.847, 10.145, 13.373], [1.599, 3.582, 17.955], [9.819, 4.08, 13.931], [6.328, 1.968, 16.669]]}, "structure_after_r2SCAN": {"cell_angstrom": [10.5, 10.5, 29.0], "elements": "O O O Si O O Si Si O O O O O O Si O O Si Si O O O Si O O Si Si Si Si O O O Si Si O O O O O O O O O Si O Si O O O O O O Si Si Si O Si O Si O Si O O Si O Si Si O O O O O O O Hf O O O Hf O O O Hf O O O O Hf Hf Hf O Hf Hf Hf O Hf Hf O Hf O Hf Hf O O O Hf Hf O O O O O Hf O O O Hf O O O Hf Hf O Hf O Hf Hf O O O O O O O O O Hf O O O O O O O O La La O Lu O O O O La O Lu La La O O O O La O", "tags": "00101011101100111000011000001111010101111000110011001100011111110000110021212221121112122211212111211121221221111212221222212111111222112222121211111111111111111111", "positions_angstrom": [[1.993, 1.491, 8.628], [4.124, 2.274, 7.231], [4.294, 9.264, 10.372], [9.264, 4.665, 5.707], [1.122, 8.469, 9.562], [5.684, 2.677, 5.2], [5.186, 8.97, 8.959], [3.603, 5.067, 11.819], [8.149, 1.063, 10.141], [8.797, 4.752, 7.261], [3.607, 7.725, 15.082], [0.611, 5.896, 9.579], [2.145, 7.383, 7.691], [10.11, 0.345, 8.383], [8.316, 4.725, 11.019], [6.491, 9.612, 9.705], [3.455, 3.198, 9.612], [0.971, 0.713, 7.62], [4.201, 2.12, 5.625], [4.209, 0.537, 5.263], [8.827, 8.846, 5.716], [10.103, 2.061, 12.539], [8.617, 10.455, 9.087], [0.707, 1.694, 6.338], [6.186, 9.282, 5.696], [2.077, 8.446, 6.458], [9.853, 7.606, 6.026], [4.667, 9.713, 6.084], [6.91, 2.798, 15.413], [0.739, 10.384, 11.206], [7.295, 5.962, 10.645], [6.466, 4.758, 8.583], [0.854, 7.152, 8.656], [0.586, 6.136, 11.191], [7.365, 2.613, 7.33], [8.637, 6.531, 14.242], [4.688, 10.034, 7.672], [5.5, 7.332, 8.88], [5.31, 0.801, 11.63], [1.661, 5.984, 14.535], [8.394, 2.433, 14.849], [10.065, 7.369, 7.652], [2.804, 2.816, 5.052], [7.881, 3.848, 8.248], [6.957, 4.357, 15.998], [0.389, 0.651, 12.669], [1.689, 9.894, 7.063], [1.978, 3.761, 7.329], [4.054, 5.948, 13.138], [7.843, 3.824, 12.246], [3.549, 8.567, 5.783], [7.71, 10.076, 7.72], [5.939, 5.891, 9.657], [3.284, 6.243, 14.528], [2.926, 2.761, 8.198], [8.186, 3.61, 5.033], [1.425, 3.113, 5.944], [7.435, 9.557, 15.061], [0.093, 8.991, 10.669], [0.104, 7.654, 11.681], [7.497, 8.952, 16.525], [9.807, 5.219, 11.63], [9.119, 9.156, 10.042], [5.738, 9.808, 11.163], [9.304, 6.249, 5.29], [7.235, 2.443, 5.708], [7.643, 9.903, 6.109], [7.726, 0.898, 5.417], [8.615, 3.816, 9.685], [4.658, 5.495, 10.622], [0.268, 4.088, 5.373], [0.856, 7.983, 5.475], [8.272, 4.675, 23.867], [7.014, 9.82, 17.861], [1.728, 2.923, 23.491], [1.415, 4.692, 20.097], [8.27, 1.176, 23.863], [0.257, 9.924, 22.106], [9.643, 8.173, 22.392], [10.1, 4.902, 16.332], [3.093, 0.472, 15.74], [0.255, 2.925, 22.104], [5.57, 8.043, 18.638], [6.485, 6.154, 18.905], [9.508, 2.884, 18.307], [2.98, 9.93, 21.908], [1.821, 1.042, 19.212], [1.729, 9.924, 23.493], [1.729, 6.422, 23.487], [6.98, 6.423, 23.495], [1.942, 1.002, 13.072], [-0.02, 4.654, 18.663], [4.395, 8.175, 22.39], [2.932, 9.964, 19.815], [3.023, 8.176, 23.859], [8.334, 9.986, 19.73], [8.093, 6.599, 19.904], [1.394, 9.139, 16.97], [6.976, 2.923, 23.492], [6.461, 7.657, 16.723], [8.19, 2.707, 19.825], [1.598, 4.798, 16.203], [0.58, 1.174, 23.919], [3.984, 6.818, 18.117], [3.023, 4.673, 23.858], [9.643, 1.174, 22.392], [2.784, 2.973, 19.653], [5.832, 8.177, 23.92], [5.505, 2.922, 22.102], [4.19, 1.16, 20.232], [9.418, 1.147, 20.369], [1.349, 3.101, 15.216], [5.597, 1.386, 18.41], [2.982, 6.425, 21.904], [4.194, 8.18, 20.28], [5.508, 6.425, 22.105], [4.39, 1.173, 22.392], [0.582, 4.676, 23.917], [5.88, 2.541, 14.184], [8.231, 9.924, 21.908], [6.978, 9.924, 23.492], [9.641, 4.674, 22.392], [8.273, 8.174, 23.865], [2.722, 6.43, 19.67], [0.582, 8.171, 23.918], [3.217, 9.195, 16.363], [0.073, 8.175, 18.191], [6.974, 0.969, 19.832], [9.32, 6.365, 18.33], [4.03, 2.654, 18.094], [6.997, 8.356, 20.019], [8.23, 6.424, 21.909], [0.257, 6.423, 22.098], [5.831, 4.674, 23.916], [9.064, 4.662, 20.245], [6.71, 9.196, 12.274], [4.394, 4.673, 22.388], [5.829, 1.173, 23.918], [2.976, 2.919, 21.904], [3.022, 1.175, 23.867], [3.974, 4.697, 20.031], [8.227, 2.927, 21.908], [1.686, 8.327, 19.583], [5.509, 9.925, 22.099], [3.661, 5.011, 15.631], [3.116, 1.396, 10.953], [7.637, 1.511, 12.425], [4.235, 9.754, 18.123], [8.368, 8.498, 13.479], [6.491, 3.19, 18.94], [9.825, 10.055, 18.352], [3.492, 3.508, 12.264], [1.367, 6.207, 17.971], [5.187, 4.698, 17.635], [8.973, 8.242, 16.72], [8.276, 6.116, 16.201], [3.528, 2.34, 14.417], [0.591, 1.296, 17.232], [2.035, 5.624, 11.636], [9.508, 8.164, 20.172], [9.828, 10.095, 13.315], [1.603, 3.478, 17.901], [9.803, 4.022, 13.894], [6.31, 1.869, 16.63]]}, "run_times": ["melt and quench of 2 cells with the learned potential PET-MAD, 64 runs (164 atoms): 2,238 to 6,788 s each on 4 vCPUs (AMD EPYC, Intel Xeon).", "r²SCAN relaxation, 128 runs (164 atoms): 142 to 1,430 s each on 16 vCPUs (AMD EPYC, Intel Xeon).", "HSE06 single point, 4 runs (164 atoms): 454 to 847 s each on 16 vCPUs (AMD EPYC, Intel Xeon)."]}